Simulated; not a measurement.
{"formula": "YbAl2Se4", "space_group": "Cccm", "property": "Bader charges", "method": {"name": "r²SCAN, with Bader's analysis of the density", "program": "our DFT code", "known_error": "In our tests on over 100 crystals, our DFT code's and VASP's mean charges of an element differed by 0.01 e in the median, and by about 0.3 e at most, in perchlorates, where our DFT code's match a calculation with all the electrons."}, "notes": ["A Bader charge is not an oxidation state: in a salt it's usually smaller, and in an alloy it also counts how the atoms share the space.", "Our own script averages the atoms' charges, and gives any maximum of the density on a bond between two like atoms of a non-metal or metalloid to those atoms.", "The values leave out spin–orbit coupling.", "The remaining notes are on the crystal's structure and ground state.", "r²SCAN binds trivalent Yb too weakly, by about 0.6 eV for each Yb atom beyond its usual error, and divalent YbCl₂ by 0.4, in our tests against measurement.", "r²SCAN puts ytterbium's filled 4f states too high, so the real gap may be much wider than r²SCAN's.", "With spin–orbit coupling a gap in r²SCAN is usually too narrow, so it needn't be nearer the real one than the gap without."], "values": {"mean_charges_e": {"Yb": 1.54, "Al": 2.23, "Se": -1.5}, "mean_basin_volumes_Å3": {"Yb": 18.6, "Al": 6.0, "Se": 35.8}}, "structure": {"cell": {"a": 6.237, "b": 10.593, "c": 10.61}, "sites": [["Yb", "4a", 0, 0, 0.25], ["Al", "8l", 0.0014, 0.2614, 0], ["Se", "8k", 0.25, 0.25, 0.1722], ["Se", "8l", 0.2319, 0.9212, 0]], "relaxed_in": "r²SCAN", "starting_structure": "a guess, made by putting other elements into another crystal's structure, and relaxing or resizing it with learned potentials"}, "ground_state": {"method": "r²SCAN", "program": "our DFT code", "energy_above_hull_meV_per_atom": 5, "magnetic_order": "none"}, "run_times": {"this_property": ["Our DFT code, r²SCAN single point with Bader charges (14 atoms, 108 k-points): 55 s on 4 vCPUs (Intel Xeon)."]}}